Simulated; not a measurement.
{"formula": "Bi12SiO20", "space_group": "I23", "property": "relaxed structure and ground state", "method": {"name": "MS2", "program": "VASP 6.6.1", "in_general": "The crystal is relaxed with density functional theory in VASP, a plane-wave PAW code, using MS2, a meta-GGA functional, with spin. DFT starts from a learned potential's guess (PET-MAD or PET-OMat) where that lies near the starting structure, and from the starting structure too where the guess goes far. A few collinear magnetic orders are tried wherever a moment survives, and the relaxation keeps the starting symmetry unless such an order lowers it. All this is at 0 K, for perfectly ordered crystals, without zero-point energy, spin–orbit coupling, a Hubbard U or long-range dispersion forces. VASP gives the energies, forces and stresses, and our own optimiser moves the atoms and the cell, with the stress corrected for the finite cutoff. In our tests, runs on one structure settled in states up to 0.17 eV per atom apart, and volumes were up to 8% too small.", "caveats": ["Spin–orbit coupling, which is left out, may narrow this gap. In our tests on 266 insulators with bismuth, pooled over methods from PBE and r²SCAN to hybrids and G₀W₀, it took 0.45 eV off the gap in the median, and up to 1.7."]}, "values": {"volume_Å3_per_atom": 15.53, "density_g_per_cm3": 9.25, "formation_energy_eV_per_atom": -1.367, "band_gap_eV": 2.51, "least_direct_gap_eV": 2.82, "magnetic_order": "none"}, "structure": {"cell": {"a": 10.082}, "sites": [["Bi", "24f", 0.0153, 0.1749, 0.3183], ["Si", "2a", 0, 0, 0], ["O", "8c", 0.198, 0.198, 0.198], ["O", "8c", 0.4054, 0.4054, 0.4054], ["O", "24f", 0.0125, 0.3673, 0.7533]], "relaxed_in": "MS2", "starting_structure": "a measured one from the Crystallography Open Database", "before_relaxation": {"space_group": "I23", "cell": {"a": 10.104}, "sites": [["Bi", "24f", 0.0159, 0.1757, 0.3173], ["Si", "2a", 0, 0, 0], ["O", "8c", 0.1965, 0.1965, 0.1965], ["O", "8c", 0.406, 0.406, 0.406], ["O", "24f", 0.0147, 0.3655, 0.7528]]}}, "measured": ["Measured at an unlisted temperature: a = 10.104 Å (Appl. Phys. A 74, S1016, 2002; COD 1533225). The relaxed volume is 0.7% smaller. In the measured cell, the relaxed fractional coordinates put every atom within 0.03 Å of its measured place."], "notes_on_the_results": {"notes": ["Relaxed Bi₁₂SiO₂₀: space group I23, 33 atoms in the primitive cell, 15.53 Å³ per atom, 9.25 g/cm³", "Neighbours: Bi has 5 O (3 at 2.09 to 2.22 and 2 at 2.59 to 2.64 Å) [1 more O at 3.04 Å]. Si has 4 O at 1.65 Å [SiO₄ tetrahedron]. O1 has 3 Bi at 2.22 Å. O2 has 1 Si at 1.65 Å and 3 Bi at 2.64 Å. O3 has 3 Bi (1 at 2.09, 1 at 2.22 and 1 at 2.59 Å, the nearest two 118° apart). The shortest Bi–Bi distance is 3.54 Å and Bi–Si 3.67 Å.", "Formation energy: −1.367 eV per atom, from rhombohedral Bi (space group R-3m), Si (space group Fd-3m) and O₂ molecules.", "Magnetism: no moments survive from a start with parallel spins.", "Band gap (MS2): 2.51 eV, indirect, from Γ to H. The least direct gap is 2.82 eV, at a point near k = (0.6, 0, 0). Spin–orbit coupling, which is left out, may narrow this gap. In our tests on 266 insulators with bismuth, pooled over methods from PBE and r²SCAN to hybrids and G₀W₀, it took 0.45 eV off the gap in the median, and up to 1.7. Here k is in the reciprocal axes of the conventional cell."]}, "run_times": {"this_calculation": ["The learned potential PET-MAD, first guess at the structure, which DFT may not use (33 atoms): 16 s on 4 vCPUs (AMD EPYC).", "VASP, MS2 single point (33 atoms, 3×3×3 k-mesh, spin-polarised, light settings): 18 min on 4 vCPUs (AMD EPYC).", "The learned potential PET-OMat, finite-difference Hessian to precondition DFT's relaxation, 2 runs (33 atoms): 8 to 10 s each on 4 vCPUs (AMD EPYC).", "VASP, MS2 relaxation, 2 runs (33 atoms): 6.8 min (3×3×3 k-mesh, 4 steps) and 10 min (4×4×4 k-mesh, 3 steps) on 16 vCPUs.", "VASP, MS2 single point with band energies (33 atoms, 3×3×3 k-mesh, bands at 71 k-points): 22 min on 16 vCPUs (Intel Xeon).", "Together these used 12 vCPU-hours."]}}